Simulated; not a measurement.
{"formula": "Sr3Tm2UP6", "space_group": "C2/m", "property": "relaxed structure and formation energy", "method": {"name": "r²SCAN+rVV10", "program": "our DFT code", "known_error": "On compounds of Pa to Cm in our tests, with or without rVV10, it missed over 50 measured formation enthalpies by 0.07 to 0.08 eV per atom and 147 volumes by 2.2% on average. Its competing phases and elements may have used any of our builds. Put on one zero, their energies agreed within 0.13 meV per atom in nine of ten, but about one magnetic run in fifty ended in another state."}, "notes": ["A learned potential took the relaxation's first steps, and DFT finished it. No distortion of lower symmetry was looked for, except any that an order of spins or orbitals brings, so the crystal may be unstable against one.", "The values with spin–orbit coupling rest on a further run, with no atom moved. All the others leave it out. With Pa to Cm we haven't tested the coupling's effect on the formation energy against measurement, and it can differ much between functionals and between programs.", "The hull is built from a list of measured and predicted phases of these elements, in the same method. Most of those were relaxed by a learned potential and then loosely by DFT, which in a few left the potential's cell as it was.", "A label such as Sr1 counts that element's sites, in the structure's order.", "Our list of phases has no other structure of this formula, so none was compared.", "Tm is calculated as trivalent, with its 4f electrons held in the core, so their moment and levels are left out. Its PAW file is pslibrary's, regenerated with an added f projector that was set by agreement with VASP.", "Holding 4f in the core leaves false steps in formation energy from one lanthanide to the next. The energy above the hull mostly cancels these steps. A frozen 4f shell overstates the lanthanides' contraction. In our r²SCAN tests against measured cells, insulators' volumes were typically 2% too large with Pr or Nd and 1 to 2% too small with Dy to Tm, against 0.5% too large with Y, La or Lu. Tm's empty 4f level may really lie below the conduction band, and narrow the gap.", "Uranium has no stable isotope, so this crystal is radioactive.", "In our tests on compounds of Th, Pa and U, spin–orbit coupling's change in the formation energy was up to 0.08 eV per atom more positive in VASP than in our DFT code.", "With spin–orbit coupling a gap in r²SCAN+rVV10 is usually too narrow, so it needn't be nearer the real one than the gap without.", "Its values with spin–orbit coupling are our DFT code's without it, plus the changes that VASP finds in r²SCAN, since our DFT code can't add it with our PAW files that hold 4f electrons in the core."], "caution": "Some of these results are doubtful; see the notes after them.", "values": {"formation_energy_eV_per_atom": -1.463, "energy_above_hull_meV_per_atom": 33, "band_gap_eV": 0.85, "gap_is_direct": false, "least_direct_gap_eV": 0.89, "density_g_per_cm3": 5.73, "volume_Å3_per_atom": 24.73, "magnetic_order_without_4f_moments": "none", "formation_energy_with_spin_orbit_eV_per_atom": -1.46, "band_gap_with_spin_orbit_eV": 0.69, "least_direct_gap_with_spin_orbit_eV": 0.71, "dimensions_of_bonding": 3, "is_polar": false, "nearest_neighbours_Å": {"U–P": 2.69, "Tm–P": 2.81, "Sr–P": 3.03}, "neighbours": {"Sr1": "6 P (4 at 3.04 and 2 at 3.15 Å) [SrP₆ octahedron, angles 80 to 100°]", "Sr2": "6 P (2 at 3.03, 2 at 3.06 and 2 at 3.11 Å) [SrP₆ octahedron, angles 80 to 98°]", "Tm": "6 P (2 at 2.81 and 4 at 2.82 Å) [TmP₆ octahedron, angles 83 to 95°]", "U": "6 P (2 at 2.69 and 4 at 2.70 Å) [UP₆ octahedron]", "P1": "1 U at 2.69 Å, 2 Tm at 2.81 Å and 3 Sr (2 at 3.06 and 1 at 3.15 Å)", "P2": "1 U at 2.70 Å, 2 Tm at 2.82 Å and 3 Sr (1 at 3.03, 1 at 3.04 and 1 at 3.11 Å)"}, "lowest_mixture_of_other_formulas": [{"formula": "Sr2UP3", "space_group": "C2/m", "share_of_atoms": 0.5, "formation_energy_eV_per_atom": -1.316, "structure_is_from": "Alexandria"}, {"formula": "TmP", "space_group": "Fm-3m", "share_of_atoms": 0.333, "formation_energy_eV_per_atom": -1.885, "structure_is_from": "the Materials Project"}, {"formula": "SrP", "space_group": "P-62m", "share_of_atoms": 0.167, "formation_energy_eV_per_atom": -1.258, "structure_is_from": "the Materials Project"}], "energy_above_that_mixture_meV_per_atom": 33}, "structure": {"cell": {"a": 7.043, "b": 12.195, "c": 7.296, "beta": 108.75}, "sites": [["Sr", "2a", 0, 0, 0], ["Sr", "4g", 0, 0.3301, 0], ["Tm", "4h", 0, 0.1662, 0.5], ["U", "2d", 0, 0.5, 0.5], ["P", "4i", 0.2523, 0, 0.7137], ["P", "8j", 0.2312, 0.3399, 0.7139]], "relaxed_in": "r²SCAN+rVV10", "before_relaxation": {"source": "a calculated one from the Alexandria database", "space_group": "C2/m", "cell": {"a": 7.083, "b": 12.268, "c": 7.327, "beta": 108.81}, "sites": [["Sr", "2a", 0, 0, 0], ["Sr", "4g", 0, 0.3302, 0], ["Tm", "4h", 0, 0.1662, 0.5], ["U", "2d", 0, 0.5, 0.5], ["P", "4i", 0.2526, 0, 0.713], ["P", "8j", 0.2307, 0.3401, 0.7134]]}}, "notes_on_the_results": {"notes": ["Through its 6 P, each Sr shares edges with 6 Sr, 4 Tm and 2 U, and corners with 4 Tm and 2 U. Through its 6 P, Tm shares edges with 6 Sr, 3 Tm and 3 U, and corners with 6 Sr. Through its 6 P, U shares edges with 6 Sr and 6 Tm, and corners with 6 Sr.", "The formation energy is relative to fcc Sr (ferromagnetic in r²SCAN+rVV10, unlike the real metal; the moments lower that metal by about 8 meV per Sr atom), hcp Tm (taken without spin, though weak 5d moments would lower that metal by about 25 meV per atom in r²SCAN with 4f frozen), α-U and black P (measured enthalpies usually start from red P or else from white P, which lies higher).", "No moments survive from a start with parallel spins.", "The band gap is indirect, from a point near k = (0.42, 0.04, −0.37) to a point near k = (0.64, 0.01, −0.33). At their nearest, the two edges' k-points lie 0.22 Å⁻¹ apart. The least direct gap lies at a point near k = (0.14, 1, 0.35). Here k is in the reciprocal axes of the conventional cell.", "In VASP's r²SCAN, the gap with spin–orbit coupling is 0.71 eV, against 0.86 eV without it. Its band edges weren't searched for again with spin–orbit coupling, so its gap with that may be too wide.", "At its size, the gap in r²SCAN+rVV10 is typically 20 to 40% too narrow, by our tests, and can be under half the real one."]}, "run_times": {"relaxation_and_ground_state": ["The learned potential PET-OMat, first guess at the structure, which DFT may not use (12 atoms): 10 s on 4 vCPUs (Intel Xeon).", "Our DFT code, r²SCAN+rVV10 single point (12 atoms, 32 k-points, spin-polarised): 25 s on 4 vCPUs (Intel Xeon).", "Our DFT code, r²SCAN+rVV10 single point, 2 runs (12 atoms): 9 s (135 k-points) and 14 s (192 k-points) on 16 vCPUs (Intel Xeon).", "Our DFT code, r²SCAN+rVV10 relaxation (12 atoms, 4×4×4 k-mesh, 4 steps): 37 s on 16 vCPUs (Intel Xeon).", "Our DFT code, r²SCAN+rVV10 single point with band energies, 3 runs (12 atoms, 84 k-points): from 15 s (bands at 89 k-points) to 23 s (bands at 91 k-points) on 16 vCPUs (Intel Xeon), summing to 60 s."]}}